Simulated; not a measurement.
{"property": "binding of a point defect to a dislocation", "host": "SiC", "host_structure": "4H", "dislocation": "Frank partial of vacancy type", "burgers_vector": "1/4[0001], 2.52 Å long", "line": "⟨11-20⟩", "fault_plane": "(0001)", "core": "Si core", "form": "a bonding that a classical potential proposed, split or spread over 6 Å", "defect": "interstitial F", "series": ["Interstitials at the Frank partial of vacancy type (Si core) in 4H-SiC, by defect", "Interstitial F at the dislocations of 4H-SiC, by dislocation"], "definition": "The defect's energy in the perfect crystal less that at its best place found at the core, each over the same cell without it, so that a positive value means attraction. The defect is defined by the atoms added and removed, and may take any shape. The main value has the Fermi level at the middle of each method's own gap, and on each side the charge that HSE06 makes stable there, among those found. The cores' own bands keep their filling.", "cell": "A periodic cell of 720 atoms, 12.3 Å long along the line, has two straight dislocations of opposite sign, joined by a ribbon of Frank stacking fault. Each lies 16 Å from the nearest other, and the cell was strained to cancel its mean stress, except along the line. The two cores are chemically unlike. One dislocation takes the defect.", "method": "Plane-wave PAW DFT in our DFT code, at 0 K, with no vibrations or spin–orbit coupling. Every run has a cutoff of 330 eV (the middle of its fade, and below the program's default for many elements) and Gaussian smearing of 0.01 eV. r²SCAN relaxed the structures, at its own lattice. The values in HSE06 and a dielectric-dependent r²SCAN hybrid (15.1% exact exchange, which is 1/ε∞ in r²SCAN) are single points on those. Each supercell's energy follows our DFT code's search for lower electronic states, magnetic ones included. The reference is a perfect supercell of 768 atoms with the same length along the line. Forces are under 0.02 eV/Å, at the k-point (¼, ¼, ¼). Charged cells have Kumagai and Oba's correction, with r²SCAN's static permittivity (a mean of 10.0), and the two cells are aligned by the potential at the atoms farthest from the cores. A charge counts only where our own test finds its carriers bound to the defect, and not spread through the cell or along a core. A carrier that only a hybrid's own relaxation would trap is missed.", "search": "At the core the learned potential PET-MAD made 96 relaxations, from unlike hollows and other places and from random leaps. At each charge of the main search another learned potential relaxed 76 starts. DFT relaxed 19 structures: the lowest of those, and at other charges its own lowest and some with a bond opened. The perfect crystal was searched likewise, with 13 in DFT.", "known_errors": "This kind of calculation missed its small check against measurements. In Si, r²SCAN binds neutral O 44% and neutral B 90% more strongly than measured, and neutral Au 53% more weakly, though measurements average over sites. A weaker check of sites, mostly against images of nitride alloys, passed with 9 of 10: in eight cases in GaN, AlN and diamond (four from one experiment) r²SCAN puts the solute on the observed side of the core, as its size alone would, and in GaN it picks the dislocation that gathers more Al, but not the one that gathers more Mg. Binding energies in other hosts, and the charge levels, are unchecked. In 15 repeats, a cell with 1.8 times the atoms changed r²SCAN's binding by 0.025 eV (3%) on average, and by up to 0.08 eV (20%) for a charged dopant in GaAs. In 5, a longer line changed it by 0.016 eV (1%) on average. In 29 random cases, two searches from different seeds, one twice as wide and neither with exchanges of atoms, gave main values within 0.05 eV in 25. For a vacancy and an interstitial in SiC they differed by 0.6 and 0.7 eV (19 and 66%). In 6 cases the energy at some charge differed by over 0.1 eV, so the other charges and the levels are less sure. On 67 bindings in 14 semiconductors, r²SCAN in VASP differed by 0.024 eV (2%) on average, and at most by 0.18 eV (43%), for Cu in InP. That leaves out five in which VASP ended in another spin state, and those in which it gave no value. In 58 tests of r²SCAN, PBEsol and RPBE on small cells, these settings gave forces within 0.5% of those at 600 eV with the default cores.", "doubts": ["Some of these results are doubtful; see the notes after them."], "charge": {"at_the_core": 0, "in_the_perfect_crystal": -1}, "binding_energy_eV": {"r²SCAN": 4.95, "HSE06": 5.02, "dielectric-dependent r²SCAN hybrid": 5.13}, "agreement": "All find attraction. They span 0.18 eV, or 4% of their mean size.", "by_charge": {"+3": {"r²SCAN at the core": "2 Si at 1.77–1.79 Å, 0.0 μB", "r²SCAN in the perfect crystal": "not calculated"}, "+2": {"r²SCAN at the core": "1 Si at 1.69 Å, 1.0 μB", "r²SCAN in the perfect crystal": "not calculated"}, "+1": {"r²SCAN at the core": "1 Si at 1.59 Å, 0.0 μB", "r²SCAN in the perfect crystal": "1 C + 1 Si at 1.49–1.68 Å, 0.0 μB", "binding_eV": {"r²SCAN": 6.18, "HSE06": 6.08}}, "0": {"r²SCAN at the core": "1 Si at 1.59 Å, 1.0 μB", "r²SCAN in the perfect crystal": "1 Si + 1 C at 1.61–2.00 Å, 1.0 μB, and metastable, as freeing carriers to a band gains 0.51 eV"}, "−1": {"r²SCAN at the core": "1 Si at 1.59 Å, 0.0 μB", "r²SCAN in the perfect crystal": "3 Si + 6 C at 1.86–2.29 Å, 0.0 μB", "binding_eV": {"r²SCAN": 4.65, "HSE06": 4.61}}, "−3": {"r²SCAN at the core": "leaves electrons in a band", "r²SCAN in the perfect crystal": "not calculated"}}, "charge_levels": {"about": "Transitions between the charges that count, in eV above the perfect crystal's valence edge, so with no shallow, hydrogen-like ones. HSE06 has only the charges that r²SCAN makes stable, or nearly so, in or near its gap, at the core or in the crystal. The core's are given only within the window in which the clean core stays neutral, as judged by the clean array's bands and by opening a bond to trap two carriers.", "r²SCAN": {"crystal's_gap": 2.61, "in_the_perfect_crystal": {"+1/−1": 0.52}, "window": [0.57, 1.74], "at_the_core": {"+1/0": 0.96, "0/−1": 1.61}, "binding_eV_with_the_Fermi_level_at_the_window's_ends": [6.08, 4.65]}, "HSE06": {"crystal's_gap": 3.14, "in_the_perfect_crystal": {"+1/−1": 0.96}, "window": [0.59, 2.27], "at_the_core": {"+3/+1": 0.7, "+1/0": 1.4, "0/−1": 1.99}, "binding_eV_with_the_Fermi_level_at_the_window's_ends": [6.29, 4.61]}}, "by_place": {"about": "r²SCAN's binding at each unlike place that it relaxed, with the charge −1 there and in the perfect crystal.", "columns": ["x from the core's middle (Å)", "y", "the clean site's volume (% over the crystal's)", "nearest atoms", "binding (eV)"], "rows": [[0.8, 0.3, 14.2, "1 Si at 1.59 Å", 4.65], [0.2, -1.3, 10.3, "1 Si at 1.60 Å", 2.97], [-2.0, 1.4, 6.2, "2 Si at 1.65–1.87 Å", 2.45]]}, "structures_in_r²SCAN": {"about": "Of the main states. Atoms are given in Å from the guest, with z along the line, and at the core y normal to (0001). The crystal's nearest neighbours are 1.89 Å apart. An interstitial's clean site is the six nearest atoms of the clean cell. A Löwdin charge depends on its basis, and suits only a comparison of the two places.", "clean_core": {"period_ang": 3.08, "in_6.16_ang_of_line": {"rings_of_3_4_5_or_7_atoms": {"5": 6, "7": 10}, "atoms_without_their_four_usual_neighbours": {"Si bonded to 3 C and 1 Si": 8}}, "shortest_and_longest_bonds_ang": {"Si–C": [1.82, 2.07], "Si–Si": [2.26, 2.51]}, "least_and_greatest_bond_angle_deg": [85, 136]}, "at_the_core": {"ang_from_the_core's_middle": 0.9, "side": "away from the extra half-plane (stretched)", "clean_site's_Voronoi_volume_percent_over_the_crystal's": 14.2, "electron's_potential_energy_at_the_clean_site_over_the_far_atoms'_eV": -0.27, "nearest_atoms": "1 Si at 1.59 Å", "host_atoms_that_moved_over_0.3_bonds": 2, "Lowdin_charge_e": -0.47, "moment_added_to_the_cell_muB": 1.0, "atoms": ["F 0.00 0.00 0.00", "Si 1.49 0.55 0.03", "C -2.31 0.77 0.05", "Si -2.22 -1.06 0.05", "C 2.14 -0.25 -1.55", "C 2.14 -0.25 1.59", "C 1.32 2.49 0.04", "Si -1.83 1.33 -1.73", "Si -1.80 1.33 1.80", "Si -0.65 -2.84 0.05", "C -0.76 0.42 3.07", "C -0.82 0.44 -3.06", "Si 1.13 0.53 -3.04", "Si 1.17 0.53 3.09"]}, "in_the_perfect_crystal": {"nearest_atoms": "3 Si + 6 C at 1.86–2.29 Å", "host_atoms_that_moved_over_0.3_bonds": 0, "Lowdin_charge_e": -0.44, "moment_added_to_the_cell_muB": 0.0, "charge_correction_eV": 0.08, "atoms": ["F 0.00 0.00 0.00", "Si -0.88 -0.63 1.52", "Si 1.75 -0.63 0.00", "Si -0.88 -0.63 -1.52", "C -0.93 1.31 1.60", "C -0.93 1.31 -1.60", "C 1.85 1.31 0.00", "C 0.93 -1.33 1.61", "C 0.93 -1.33 -1.62", "C -1.87 -1.33 0.00", "Si 0.89 1.89 1.54", "Si 0.89 1.89 -1.55", "Si -1.79 1.89 0.00"]}}, "notes_on_the_results": {"doubts": ["With the guest taken out again, the dislocation relaxed up to 0.29 eV below the clean cell in r²SCAN. In every method such a fall is taken off the binding of each state whose core has changed in that way, which the main one's hasn't. A state that is only about halfway there is unsure by the whole fall, and a level includes any difference between its two charges' falls."]}, "run_times": ["r²SCAN relaxation of the host alone in the dipole's cell, with a search for lower electronic states, in our DFT code (720 atoms): 504 s on 16 vCPUs (AMD EPYC).", "a search of a defect's sites and shapes, with the learned potential PET-MAD, 2 runs (720 to 768 atoms): 395 to 477 s each on 16 vCPUs (Intel Xeon).", "r²SCAN relaxation of the defect in the dipole's cell, with a search for lower electronic states, in our DFT code, 19 runs (721 atoms): 27 to 60 s each on one H100.", "relaxations with a learned potential, and not DFT, 11 runs (721 to 769 atoms): 13 to 36 s each on one shared H100.", "r²SCAN relaxation of the host after the guest has left, in the dipole's cell, with a search for lower electronic states, in our DFT code, 13 runs (720 atoms): 24 to 44 s each on one H100.", "HSE06 single point of the defect in the dipole's cell, with a search for lower electronic states, in our DFT code, 4 runs (721 atoms): 43 to 47 s each on one H100.", "HSE06 single point of the host alone in the dipole's cell, with a search for lower electronic states, in our DFT code (720 atoms): 39 s on one H200.", "r²SCAN relaxation of carriers that the clean core traps, in the dipole's cell, with a search for lower electronic states, in our DFT code, 2 runs (720 atoms): 547 to 781 s each on 16 vCPUs (AMD EPYC).", "HSE06 single point of carriers that the clean core traps, in the dipole's cell, with a search for lower electronic states, in our DFT code (720 atoms): 39 s on one H200.", "dielectric-dependent r²SCAN hybrid single point of the defect in the dipole's cell, with a search for lower electronic states, in our DFT code (721 atoms): 66 s on one H100.", "dielectric-dependent r²SCAN hybrid single point of the host alone in the dipole's cell, with a search for lower electronic states, in our DFT code (720 atoms): 57 s on one H200.", "r²SCAN relaxation of the host alone in the perfect supercell, with a search for lower electronic states, in our DFT code (768 atoms): 617 s on 16 vCPUs (AMD EPYC).", "r²SCAN relaxation of the defect in the perfect supercell, with a search for lower electronic states, in our DFT code, 13 runs (769 atoms): 25 to 66 s each on one H100.", "HSE06 single point of the defect in the perfect supercell, with a search for lower electronic states, in our DFT code, 2 runs (769 atoms): 48 s each on one H100.", "HSE06 single point of the host alone in the perfect supercell, with a search for lower electronic states, in our DFT code (768 atoms): 44 s on one H200.", "dielectric-dependent r²SCAN hybrid single point of the defect in the perfect supercell, with a search for lower electronic states, in our DFT code (769 atoms): 66 s on one H100.", "dielectric-dependent r²SCAN hybrid single point of the host alone in the perfect supercell, with a search for lower electronic states, in our DFT code (768 atoms): 69 s on one H200."]}